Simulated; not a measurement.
{"material": "AlN with Sc on 8.33% of the cation sites, as a (0001) film at -1% biaxial strain", "wanted": "its permittivity, stiffness and piezoelectric constants", "series": ["AlN with 4 Sc on cation sites, in a cell of 48 formula units, as a film: the strain changes", "AlN with 4 X on cation sites, in a cell of 48 formula units, as a film at -1% strain: the element X changes", "AlN with n Sc on cation sites, in a cell of 48 formula units, as a film at -1% strain: the number n changes"], "method": "Plane-wave PAW DFT in our DFT code, at 0 K, in a neutral periodic cell of 48 formula units, Al44Sc4N48, with a smooth cutoff centred at 570 eV (510 in HSE06). Structures were searched with the learned potential PET-MAD, and relaxed on the forces of r²SCAN+rVV10. The cations are in one fixed quasi-random arrangement. The film is a bulk cell with no surfaces, whose plane is held at this strain from the same composition's stress-free wurtzite phase (positive is tensile). Its height is free. Values in r²SCAN, PBEsol and LDA are each relaxed again in that functional, on its own lattice. Gaps are between the last filled and the first empty level on four k-points that include Γ, after a search for lower electronic states, and HSE06's are on the r²SCAN+rVV10 structures. Optical permittivities and Born charges are by perturbation theory, on k-points that our DFT code refines. The ions' harmonic response, the stiffness and the Berry phases are by finite differences on the k-point (¼, ¼, ¼).", "definitions": "Permittivities are relative and at fixed strain, stiffnesses are at fixed field, and piezoelectric constants are the proper ones. All are those of one domain, with no part from moving walls, hopping defects or a change of phase. Axis 3 is c, from a cation to the anion that it bonds along c, and the tensors are averaged about it. d33f = e33/C33 and e31f = e31 − e33·C13/C33 are a clamped film's, kt² = e33²/(e33² + ε₀·ε33·C33), and the sound speed is the longitudinal one at open circuit. Stiffnesses are the slopes of the stress in the strained state, and C13 is that of σ3. The effective polar frequency is that at which one vibration with all the Born charges' strength would give the ions' part of the permittivity. The shifts are means along axis 3, for a field or a strain along it, and linearity is tested only there. Coordinations are Hoppe's effective ones.", "known_errors": ["Mean errors of r²SCAN+rVV10 against measurements at room temperature, with marks that were set beforehand: undoped wurtzites' stiffness, 5% on 15 values (mark 10%); undoped wurtzites' piezoelectric constants, 17% on 6 values (mark 20%); undoped wurtzites' static permittivity, 8% on 5 values (mark 15%); AlScN's stiffness, 5% on 14 values (mark 10%) and 8% on 6 changes with doping (mark 50%); AlScN's piezoelectric constants e, 10% on 11 values (mark 20%) and 22% on 2 changes with doping (mark 50%); AlScN's piezoelectric constants d, 13% on 7 values (mark 30%); d33 in wurtzite alloys other than AlScN, 57% on 4 values (mark 30%), which misses; their gain in d33, 37% on 6 changes with doping (mark 50%); AlN alloys' coupling, 36% on 7 values (mark 30%) and 65% on 2 changes with doping (mark 50%), which misses; AlN alloys' sound speed, 6% on 5 values (mark 7%) and 20% on 3 changes with doping (mark 50%); AlN alloys' static permittivity, 19% on 8 values (mark 20%); wurtzites' optical permittivity, 12% on 11 values (mark 10%) and 37% on 5 changes with doping (mark 50%), which misses.", "For AlN and its alloys alone, the sizes were off by these amounts: static permittivity −35 to +15% (9 values); constants e −13 to +24% (14 values); constants d −22 to +28% (9 values); coupling −4 to +94% (7 values); stiffness −16 to +14% (19 values); optical permittivity −6 to −3% (3 values).", "Most alloys' measured values are films' or resonators', and laboratories differ by up to about half, so that error may not all be the method's. Strained films, GaN's piezoelectric constants and hosts other than AlN, GaN and ZnO weren't checked against measurements.", "Against denser k-meshes, in three alloys, the semilocal permittivities, stiffnesses and e33 moved by 0.2% at most, and the shears' e by under 2%.", "In 8 polar cells VASP, along our DFT code's patterns of shifts, differed on average by 12.6% in the ions' part of ε33, 1.2% in e33 and 0.3% in C33.", "In 12 nitride alloys, the standard deviation between two or three quasi-random arrangements was 0 to 8% in e33, 1 to 12% in d33f and 0 to 5% in ε33."], "phases": {"wurtzite": {"static_permittivity_33": {"r²SCAN+rVV10": 9.7, "r²SCAN": 9.73, "PBEsol": 10.35, "LDA": 10.1}, "static_permittivity_11": {"r²SCAN+rVV10": 8.04, "r²SCAN": 8.06, "PBEsol": 8.56, "LDA": 8.37}, "optical_permittivity_33": {"r²SCAN+rVV10": 4.59, "r²SCAN": 4.57, "PBEsol": 5.0, "LDA": 4.91}, "optical_permittivity_11": {"r²SCAN+rVV10": 4.37, "r²SCAN": 4.36, "PBEsol": 4.74, "LDA": 4.66}, "e33_C_per_m2": {"r²SCAN+rVV10": 1.52, "r²SCAN": 1.47, "PBEsol": 1.59, "LDA": 1.66}, "e31_C_per_m2": {"r²SCAN+rVV10": -0.69, "r²SCAN": -0.67, "PBEsol": -0.72, "LDA": -0.75}, "e15_C_per_m2": {"r²SCAN+rVV10": -0.37, "r²SCAN": -0.36, "PBEsol": -0.39, "LDA": -0.41}, "d33f_pm_per_V": {"r²SCAN+rVV10": 4.25, "r²SCAN": 4.11, "PBEsol": 4.8, "LDA": 4.82}, "e31f_C_per_m2": {"r²SCAN+rVV10": -1.2, "r²SCAN": -1.15, "PBEsol": -1.29, "LDA": -1.36}, "thickness_coupling_kt2_percent": {"r²SCAN+rVV10": 7.0, "r²SCAN": 6.6, "PBEsol": 7.7, "LDA": 8.2}, "C33_GPa": {"r²SCAN+rVV10": 359, "r²SCAN": 358, "PBEsol": 331, "LDA": 345}, "C11_GPa": {"r²SCAN+rVV10": 395, "r²SCAN": 394, "PBEsol": 366, "LDA": 383}, "C12_GPa": {"r²SCAN+rVV10": 157, "r²SCAN": 154, "PBEsol": 152, "LDA": 161}, "C13_GPa": {"r²SCAN+rVV10": 120, "r²SCAN": 118, "PBEsol": 119, "LDA": 126}, "C44_GPa": {"r²SCAN+rVV10": 111, "r²SCAN": 112, "PBEsol": 101, "LDA": 105}, "sound_speed_along_c_km_per_s": {"r²SCAN+rVV10": 10.72, "r²SCAN": 10.72, "PBEsol": 10.37, "LDA": 10.49}, "gap_eV": {"r²SCAN+rVV10": 4.83, "r²SCAN": 4.85, "PBEsol": 4.21, "LDA": 4.27, "HSE06": 5.68}, "lattice_constants_A": {"r²SCAN+rVV10": [3.11, 5.022], "r²SCAN": [3.114, 5.029], "PBEsol": [3.119, 5.03], "LDA": [3.094, 4.989]}, "what_explains_them_in_r²SCAN+rVV10": {"c_over_a": 1.615, "mean_u": 0.3809, "least_and_most_buckling_of_a_column_A": [0.5, 0.63], "volume_per_cation_site_A3": 21.04, "density_g_per_cm3": 3.354, "by_element": {"Al": {"coordination": 4.0, "bond_A": 1.885, "bader_charge_e": 2.5, "born_charge_11_33_e": [2.55, 2.69], "shift_against_N_pm_per_MV_per_cm": 0.21, "shift_against_N_pm_per_percent_of_strain": 0.84}, "Sc": {"coordination": 4.0, "bond_A": 2.045, "bader_charge_e": 1.88, "born_charge_11_33_e": [2.96, 3.13], "shift_against_N_pm_per_MV_per_cm": 0.32, "shift_against_N_pm_per_percent_of_strain": 2.48}, "N": {"coordination": 3.9, "bond_A": 1.893, "bader_charge_e": -2.45, "born_charge_11_33_e": [-2.58, -2.73]}}, "mean_stress_in_the_plane_GPa": -4.6, "effective_polar_frequency_11_33_per_cm": [675, 604], "ions'_part_of_the_permittivity_33": {"linear": 5.12, "between fields of ±1 MV/cm": 5.11}, "with_the_ions_clamped": {"e33_C_per_m2": -0.52, "C33_GPa": 462}, "ions'_part_of_e33_C_per_m2": {"linear": 2.04, "between strains of ±0.5%": 2.04}}}}, "changes": {"from": "AlN with Sc on 8.33% of the cation sites, as a (0001) film at 0% biaxial strain", "the wurtzite phase's static permittivity along c": {"r²SCAN+rVV10": -0.28, "r²SCAN": -0.28, "PBEsol": -0.32, "LDA": -0.31, "methods_agree_on_the_sign": "yes"}, "the wurtzite phase's e33, in C/m²": {"r²SCAN+rVV10": -0.23, "r²SCAN": -0.22, "PBEsol": -0.24, "LDA": -0.24, "methods_agree_on_the_sign": "yes"}, "the wurtzite phase's d33 with its plane clamped, in pm/V": {"r²SCAN+rVV10": -1.05, "r²SCAN": -1.01, "PBEsol": -1.24, "LDA": -1.23, "methods_agree_on_the_sign": "yes"}, "the wurtzite phase's thickness coupling kt², in %": {"r²SCAN+rVV10": -2.5, "r²SCAN": -2.3, "PBEsol": -2.7, "LDA": -2.9, "methods_agree_on_the_sign": "yes"}, "the wurtzite phase's C33, in GPa": {"r²SCAN+rVV10": 29, "r²SCAN": 27, "PBEsol": 28, "LDA": 30, "methods_agree_on_the_sign": "yes"}}, "r²SCAN+rVV10_structure_of_the_wurtzite_phase": {"cell_A": [[9.331, 0.0, 0.0], [0.0, 10.774, 0.0], [0.0, 0.0, 10.044]], "fractional_positions": {"Al": "0.9993 0.0014 0.0003; 0.1656 0.2501 0.9996; 0.0010 0.1667 0.2505; 0.1614 0.4155 0.2479; 0.9960 0.9997 0.5006; 0.1622 0.2511 0.5004; 0.9998 0.1670 0.7499; 0.1635 0.4174 0.7529; 0.9989 0.5005 0.9999; 0.1651 0.7497 0.0004; 0.0020 0.6669 0.2504; 0.1622 0.9159 0.2470; 0.9955 0.4989 0.5011; 0.1616 0.7521 0.5004; 0.0005 0.6660 0.7499; 0.1639 0.9165 0.7541; 0.3326 0.0001 0.0016; 0.5004 0.2478 0.0034; 0.3310 0.1698 0.2480; 0.5036 0.4112 0.2492; 0.5044 0.2465 0.4972; 0.3317 0.1635 0.7528; 0.3319 0.5010 0.0058; 0.4976 0.7516 0.9969; 0.3303 0.6731 0.2485; 0.5011 0.9188 0.2471; 0.5036 0.7522 0.5040; 0.3296 0.6701 0.7520; 0.5008 0.9171 0.7534; 0.6679 0.0002 0.9999; 0.8338 0.2493 0.0002; 0.6686 0.1648 0.2499; 0.8356 0.4126 0.2505; 0.6717 0.9984 0.5002; 0.8335 0.2490 0.4998; 0.6683 0.1623 0.7497; 0.8370 0.4158 0.7510; 0.6686 0.4975 0.0009; 0.8370 0.7521 0.9979; 0.8366 0.9195 0.2500; 0.6741 0.4993 0.5021; 0.8349 0.7505 0.5034; 0.6700 0.6691 0.7513; 0.8351 0.9173 0.7508", "Sc": "0.3327 0.9998 0.4947; 0.4999 0.4146 0.7485; 0.3309 0.5020 0.4881; 0.6669 0.6678 0.2461", "N": "0.0002 0.0032 0.1883; 0.1649 0.2507 0.1875; 0.9989 0.1647 0.4407; 0.1494 0.4111 0.4340; 0.0001 0.0011 0.6905; 0.1670 0.2505 0.6913; 0.9999 0.1670 0.9389; 0.1663 0.4172 0.9432; 0.9978 0.5011 0.1885; 0.1645 0.7499 0.1881; 0.9985 0.6644 0.4409; 0.1507 0.9125 0.4341; 0.9999 0.4996 0.6907; 0.1642 0.7525 0.6904; 0.0005 0.6659 0.9384; 0.1653 0.9165 0.9434; 0.3312 0.0017 0.1946; 0.5007 0.2456 0.1912; 0.3314 0.1812 0.4347; 0.5164 0.4108 0.4398; 0.3312 0.9970 0.7014; 0.4998 0.2340 0.6848; 0.3329 0.1671 0.9424; 0.4982 0.4160 0.9541; 0.3332 0.5009 0.2004; 0.4877 0.7575 0.1823; 0.3333 0.6852 0.4361; 0.5154 0.9122 0.4346; 0.3205 0.5070 0.6930; 0.4997 0.7504 0.6944; 0.3316 0.6665 0.9414; 0.5006 0.9185 0.9417; 0.6688 0.9997 0.1884; 0.8350 0.2475 0.1898; 0.6699 0.1632 0.4390; 0.8343 0.4143 0.4395; 0.6684 0.9969 0.6902; 0.8328 0.2494 0.6899; 0.6669 0.1667 0.9397; 0.8344 0.4153 0.9395; 0.6694 0.4872 0.1870; 0.8471 0.7576 0.1851; 0.6683 0.6659 0.4522; 0.8342 0.9151 0.4399; 0.6801 0.5056 0.6897; 0.8361 0.7521 0.6928; 0.6675 0.6667 0.9443; 0.8340 0.9181 0.9390"}}, "run_times": ["one phase's search with PET-MAD, and its r²SCAN+rVV10 relaxations in our DFT code (96 atoms): 147 s on 4 vCPUs (AMD EPYC).", "one phase's search with PET-MAD, and its r²SCAN+rVV10 relaxations in our DFT code (96 atoms): 113 s on 8 vCPUs (AMD EPYC).", "one phase's r²SCAN+rVV10 relaxations in our DFT code as a clamped film, with starts and steps from PET-MAD (96 atoms): 153 s on 4 vCPUs (AMD EPYC).", "r²SCAN+rVV10 relaxations and responses to fields and strains, for 1 phase, in our DFT code (96 atoms): 675 s on 8 vCPUs (AMD EPYC).", "the phases relaxed again in r²SCAN, in our DFT code, with steps from PET-MAD (96 atoms): 78 s on 4 vCPUs (AMD EPYC).", "r²SCAN relaxations and responses to fields and strains, for 1 phase, in our DFT code (96 atoms): 445 s on 8 vCPUs (AMD EPYC).", "the phases relaxed again in PBEsol, in our DFT code, with steps from PET-MAD (96 atoms): 49 s on 4 vCPUs (AMD EPYC).", "PBEsol relaxations and responses to fields and strains, for 1 phase, in our DFT code (96 atoms): 327 s on 8 vCPUs (AMD EPYC).", "the phases relaxed again in LDA, in our DFT code, with steps from PET-MAD (96 atoms): 55 s on 4 vCPUs (AMD EPYC).", "LDA relaxations and responses to fields and strains, for 1 phase, in our DFT code (96 atoms): 295 s on 8 vCPUs (AMD EPYC).", "HSE06 single points in our DFT code, with a search for lower electronic states (96 atoms): 9 s on one H200."]}